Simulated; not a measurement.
{"material": "amorphous Al₁O₀.₃₃N₀.₇₈ on 3C-SiC", "family": "amorphous insulators on silicon, germanium and other cubic channels", "design": {"channel": "3C-SiC", "host": "Al", "guest": null, "share": 0.1, "nitrogen": 0.7}, "what": "one periodic stack of amorphous Al₁O₀.₃₃N₀.₇₈ and 3C-SiC(001), with two interfaces", "formula": "Al56C60N54O23Si70", "method": "A stack is periodic, with two abrupt interfaces on 3C-SiC(001), and has no native oxide, interlayer, hydrogen or fixed charge. Both of the channel's faces end in Si. The insulator has just enough extra anions to take the electrons of the faces' cut bonds. The insulator was melted and quenched between the faces by the learned potential PET-MAD, with every mass set to 25 u, under restraints that keep the channel whole, its back bonds free of anions, the anions apart and the film unpolarised. Then r²SCAN relaxed it for up to about eight steps at one k-point, with the channel's inner planes held, and lined up the two sides by the potentials at their atoms. The insulator's edges are medians over 6 cells of the glass alone, which PET-MAD quenched and r²SCAN relaxed. They are from PBE0 with 1/ε∞ of exact exchange, in one snapshot of PET-MAD's zero-point and 300 K vibrations. The channel's edges are HSE06's at r²SCAN's lattice, with the valence edge raised as spin–orbit coupling raises r²SCAN's. The code is our DFT code, but for the channel's lattice and spin–orbit shift and the glass's ε∞, which are VASP's.", "check_against_measurements": {"summary": "This method failed its check, against internal photoemission from one group on 12 channels and photoemission from seven groups on silicon. Between channels, a change in the insulator's conduction edge over the channel's valence edge was 0.68 eV off (root mean square), where 0.5 was allowed and predicting no change gives 0.70. A change of insulator was 0.69 eV off for electrons, against 0.64, and 0.87 for holes, against 0.92. Without silica, both were about twice as far off as predicting no change. Against internal photoemission, the conduction edges of insulators other than silica lay 0.5 eV too low on silicon, on average, and 0.5 eV too high on germanium. Barriers for holes were 0.7 eV too high on average, and Al₂O₃'s and HfO₂'s on silicon 0.9 to 2.3 eV too high. Nine of the alloy channels weren't compared, SiGe among them. The channel's gap, which the barrier for electrons subtracts, is unchecked, as are the density, the permittivity and the bonds.", "properties": {}}, "caveats": ["The potential feels no long-range field, and it sets where the ions near the interface end up, and so the interface's dipole. Melting eight pairs again in r²SCAN moved their mean barriers by up to 0.7 eV, and the standard errors leave that out.", "A stack has a gap if r²SCAN gives it over 0.3 eV at its one k-point. The others are averaged in, and the mean is unsound if they are the majority.", "By our own rule, a cell is partly crystallised if its cations' strongest Bragg peak is over half a perfect crystal's. Glassy ones have 0.15 to 0.4 of it, and some lie between.", "The hybrid's gaps of these glasses can miss those of real films by about 2 eV either way. Silica's is 9.9 eV against a measured 8.9 (Afanas'ev and Stesmans, 2000)."], "this_stack": {"electron_barrier_ev": 1.065, "hole_barrier_ev": 1.077, "r2scan_gap_at_one_k_point_ev": 2.216}, "mean_of_all_stacks": {"electron_barrier_ev": 1.526, "hole_barrier_ev": 0.616, "percent_with_a_gap": 100.0}, "partly_crystallised": false, "strongest_bragg_peak_of_the_cations": 0.263, "mean_atom_of_the_channel_faces": {"bonds_to_insulator_anions": 2.0, "bonds_to_insulator_cations": 0.1, "bonds_along_the_face": 0.0, "share_with_under_four_bonds": 0.0}, "largest_force_left_ev_angstrom": 0.091, "quench_ps": 13.8, "structure_from_learned_potential": {"lattice_angstrom": [[8.708, 4.354, 0.0], [-4.354, 8.708, 0.0], [0.0, 0.0, 30.209]], "sites_fractional": [["Si", 0.0193, 0.0061, 0.4311], ["Si", 0.3108, 0.1057, 0.4326], ["Si", 0.1952, 0.3971, 0.4344], ["Si", 0.4862, 0.4941, 0.4333], ["Si", 0.3568, 0.7923, 0.4388], ["Si", 0.7365, 0.9104, 0.4338], ["Si", 0.6049, 0.199, 0.4306], ["Si", 0.9057, 0.2952, 0.4322], ["Si", 0.7976, 0.5926, 0.4343], ["Si", 0.0719, 0.6889, 0.4336], ["C", 0.2532, 0.2522, 0.3965], ["C", 0.3503, 0.9466, 0.3994], ["C", 0.4427, 0.6529, 0.4011], ["C", 0.5497, 0.3515, 0.3964], ["C", 0.6572, 0.0471, 0.3966], ["C", 0.75, 0.7483, 0.3996], ["C", 0.8477, 0.4466, 0.3972], ["C", 0.9566, 0.1508, 0.3949], ["C", 0.0476, 0.8475, 0.3962], ["C", 0.1422, 0.5452, 0.3972], ["Si", 0.1041, 0.202, 0.3599], ["Si", 0.1994, 0.8981, 0.3608], ["Si", 0.2943, 0.5991, 0.3617], ["Si", 0.4002, 0.3005, 0.3602], ["Si", 0.5021, 0.9962, 0.3619], ["Si", 0.5963, 0.702, 0.3627], ["Si", 0.6994, 0.4001, 0.3603], ["Si", 0.8046, 0.1005, 0.3599], ["Si", 0.8995, 0.7996, 0.3603], ["Si", 0.9973, 0.4979, 0.3603], ["C", 0.15, 0.05, 0.3243], ["C", 0.45, 0.15, 0.3243], ["C", 0.35, 0.45, 0.3243], ["C", 0.65, 0.55, 0.3243], ["C", 0.55, 0.85, 0.3243], ["C", 0.85, 0.95, 0.3243], ["C", 0.75, 0.25, 0.3243], ["C", 0.05, 0.35, 0.3243], ["C", 0.95, 0.65, 0.3243], ["C", 0.25, 0.75, 0.3243], ["Si", 0.0, 0.0, 0.2883], ["Si", 0.3, 0.1, 0.2883], ["Si", 0.2, 0.4, 0.2883], ["Si", 0.5, 0.5, 0.2883], ["Si", 0.4, 0.8, 0.2883], ["Si", 0.7, 0.9, 0.2883], ["Si", 0.6, 0.2, 0.2883], ["Si", 0.9, 0.3, 0.2883], ["Si", 0.8, 0.6, 0.2883], ["Si", 0.1, 0.7, 0.2883], ["C", 0.25, 0.25, 0.2522], ["C", 0.35, 0.95, 0.2522], ["C", 0.45, 0.65, 0.2522], ["C", 0.55, 0.35, 0.2522], ["C", 0.65, 0.05, 0.2522], ["C", 0.75, 0.75, 0.2522], ["C", 0.85, 0.45, 0.2522], ["C", 0.95, 0.15, 0.2522], ["C", 0.05, 0.85, 0.2522], ["C", 0.15, 0.55, 0.2522], ["Si", 0.1, 0.2, 0.2162], ["Si", 0.2, 0.9, 0.2162], ["Si", 0.3, 0.6, 0.2162], ["Si", 0.4, 0.3, 0.2162], ["Si", 0.5, 1.0, 0.2162], ["Si", 0.6, 0.7, 0.2162], ["Si", 0.7, 0.4, 0.2162], ["Si", 0.8, 0.1, 0.2162], ["Si", 0.9, 0.8, 0.2162], ["Si", 1.0, 0.5, 0.2162], ["C", 0.15, 0.05, 0.1802], ["C", 0.45, 0.15, 0.1802], ["C", 0.35, 0.45, 0.1802], ["C", 0.65, 0.55, 0.1802], ["C", 0.55, 0.85, 0.1802], ["C", 0.85, 0.95, 0.1802], ["C", 0.75, 0.25, 0.1802], ["C", 0.05, 0.35, 0.1802], ["C", 0.95, 0.65, 0.1802], ["C", 0.25, 0.75, 0.1802], ["Si", 0.0, 0.0, 0.1441], ["Si", 0.3, 0.1, 0.1441], ["Si", 0.2, 0.4, 0.1441], ["Si", 0.5, 0.5, 0.1441], ["Si", 0.4, 0.8, 0.1441], ["Si", 0.7, 0.9, 0.1441], ["Si", 0.6, 0.2, 0.1441], ["Si", 0.9, 0.3, 0.1441], ["Si", 0.8, 0.6, 0.1441], ["Si", 0.1, 0.7, 0.1441], ["C", 0.25, 0.25, 0.1081], ["C", 0.35, 0.95, 0.1081], ["C", 0.45, 0.65, 0.1081], ["C", 0.55, 0.35, 0.1081], ["C", 0.65, 0.05, 0.1081], ["C", 0.75, 0.75, 0.1081], ["C", 0.85, 0.45, 0.1081], ["C", 0.95, 0.15, 0.1081], ["C", 0.05, 0.85, 0.1081], ["C", 0.15, 0.55, 0.1081], ["Si", 0.0971, 0.2075, 0.073], ["Si", 0.1994, 0.9055, 0.0718], ["Si", 0.3023, 0.6035, 0.0703], ["Si", 0.4007, 0.3013, 0.0721], ["Si", 0.5003, 0.0007, 0.0722], ["Si", 0.5967, 0.6986, 0.0704], ["Si", 0.6992, 0.3986, 0.0716], ["Si", 0.7998, 0.099, 0.0727], ["Si", 0.8997, 0.8003, 0.0725], ["Si", 0.9998, 0.503, 0.0718], ["C", 0.1434, 0.0602, 0.038], ["C", 0.4517, 0.1492, 0.035], ["C", 0.3509, 0.4493, 0.0352], ["C", 0.6453, 0.546, 0.0339], ["C", 0.5497, 0.8547, 0.0334], ["C", 0.8488, 0.9501, 0.0373], ["C", 0.7515, 0.2469, 0.0361], ["C", 0.0529, 0.3563, 0.0351], ["C", 0.9482, 0.6523, 0.0363], ["C", 0.2534, 0.7589, 0.0328], ["Si", 0.9958, 0.0076, 0.0012], ["Si", 0.2853, 0.1251, 0.0033], ["Si", 0.1992, 0.4137, 0.9971], ["Si", 0.5011, 0.4737, 0.9973], ["Si", 0.3955, 0.8369, 0.9965], ["Si", 0.7113, 0.8902, 0.999], ["Si", 0.6104, 0.1841, 0.9991], ["Si", 0.9033, 0.304, 0.0006], ["Si", 0.8001, 0.5994, 0.9997], ["Si", 0.0933, 0.7115, 0.9996], ["O", 0.4386, 0.0826, 0.9121], ["Al", 0.1749, 0.5248, 0.5957], ["N", 0.8866, 0.487, 0.8198], ["N", 0.4363, 0.9773, 0.7008], ["N", 0.9742, 0.1599, 0.5518], ["N", 0.9222, 0.0154, 0.8787], ["N", 0.2077, 0.1033, 0.6224], ["Al", 0.7309, 0.7053, 0.9067], ["Al", 0.0111, 0.1353, 0.6128], ["N", 0.0325, 0.8604, 0.9721], ["Al", 0.5744, 0.9595, 0.9201], ["Al", 0.3078, 0.1152, 0.7289], ["Al", 0.077, 0.8468, 0.7635], ["N", 0.8093, 0.4359, 0.538], ["N", 0.9531, 0.6693, 0.5698], ["Al", 0.5385, 0.8542, 0.7423], ["Al", 0.9642, 0.3958, 0.8709], ["Al", 0.3863, 0.5378, 0.6751], ["N", 0.6488, 0.8582, 0.8752], ["N", 0.8986, 0.7337, 0.8816], ["Al", 0.7359, 0.0784, 0.7541], ["O", 0.6591, 0.9787, 0.6436], ["Al", 0.2907, 0.6149, 0.7715], ["O", 0.1633, 0.0564, 0.4584], ["N", 0.9815, 0.9519, 0.6302], ["Al", 0.645, 0.048, 0.5894], ["Al", 0.7865, 0.2856, 0.6647], ["Al", 0.5583, 0.3247, 0.7392], ["N", 0.5967, 0.4158, 0.7953], ["N", 0.8949, 0.1693, 0.7775], ["Al", 0.598, 0.3459, 0.6036], ["N", 0.0791, 0.2752, 0.8372], ["N", 0.8368, 0.9679, 0.7144], ["Al", 0.7653, 0.7351, 0.5775], ["O", 0.3755, 0.9168, 0.8521], ["Al", 0.7862, 0.0128, 0.5124], ["Al", 0.0055, 0.8595, 0.9111], ["N", 0.1411, 0.0098, 0.7286], ["Al", 0.1407, 0.969, 0.6632], ["N", 0.6539, 0.5352, 0.8906], ["O", 0.4454, 0.5548, 0.9543], ["O", 0.1567, 0.9001, 0.551], ["Al", 0.194, 0.6293, 0.9142], ["Al", 0.8873, 0.5656, 0.6243], ["O", 0.2585, 0.6004, 0.7131], ["Al", 0.3215, 0.9341, 0.9121], ["Al", 0.9892, 0.652, 0.8327], ["N", 0.562, 0.3208, 0.9639], ["Al", 0.4034, 0.2554, 0.9264], ["O", 0.7538, 0.2145, 0.6082], ["Al", 0.4784, 0.2143, 0.5192], ["O", 0.4077, 0.8317, 0.492], ["O", 0.0442, 0.4174, 0.7397], ["Al", 0.2479, 0.7716, 0.5212], ["N", 0.3436, 0.449, 0.4659], ["O", 0.455, 0.8268, 0.9432], ["N", 0.6518, 0.1388, 0.5344], ["N", 0.0981, 0.5239, 0.8764], ["Al", 0.9868, 0.8663, 0.5746], ["Al", 0.2714, 0.7714, 0.8453], ["O", 0.2972, 0.1686, 0.5353], ["O", 0.2962, 0.4534, 0.7991], ["Al", 0.4578, 0.6966, 0.5868], ["N", 0.936, 0.6297, 0.4673], ["O", 0.3479, 0.6347, 0.8761], ["N", 0.391, 0.3535, 0.8745], ["N", 0.2995, 0.637, 0.561], ["Al", 0.3197, 0.2493, 0.6385], ["N", 0.0522, 0.3321, 0.4649], ["N", 0.2605, 0.2652, 0.9682], ["N", 0.2062, 0.7373, 0.464], ["Al", 0.9709, 0.3506, 0.7854], ["Al", 0.3257, 0.4732, 0.5274], ["N", 0.8439, 0.4488, 0.9713], ["Al", 0.8337, 0.7987, 0.7418], ["N", 0.5177, 0.4835, 0.7123], ["Al", 0.6431, 0.507, 0.5239], ["O", 0.0047, 0.7456, 0.7184], ["Al", 0.4331, 0.3381, 0.8126], ["N", 0.6714, 0.2071, 0.7105], ["Al", 0.8217, 0.8773, 0.847], ["Al", 0.0896, 0.3662, 0.6878], ["O", 0.4186, 0.2177, 0.7663], ["Al", 0.9681, 0.5319, 0.5236], ["Al", 0.9711, 0.1035, 0.7215], ["O", 0.2555, 0.2646, 0.6948], ["Al", 0.8109, 0.2557, 0.5505], ["Al", 0.8196, 0.8999, 0.6566], ["N", 0.6741, 0.712, 0.7281], ["N", 0.5018, 0.3928, 0.5463], ["Al", 0.4075, 0.8582, 0.651], ["O", 0.3121, 0.4358, 0.6304], ["N", 0.4602, 0.1553, 0.4612], ["N", 0.154, 0.5687, 0.9704], ["N", 0.8048, 0.2946, 0.8883], ["Al", 0.5544, 0.8487, 0.5259], ["O", 0.6515, 0.8993, 0.4805], ["O", 0.6388, 0.5414, 0.4624], ["Al", 0.5626, 0.0987, 0.674], ["N", 0.7839, 0.72, 0.6399], ["Al", 0.6514, 0.6178, 0.6717], ["O", 0.2247, 0.8097, 0.6567], ["N", 0.6195, 0.9681, 0.7842], ["N", 0.6736, 0.0401, 0.9649], ["O", 0.7538, 0.2484, 0.456], ["Al", 0.4688, 0.5247, 0.8966], ["Al", 0.8507, 0.1354, 0.9196], ["N", 0.7261, 0.454, 0.6422], ["N", 0.4539, 0.7232, 0.7847], ["Al", 0.5315, 0.8704, 0.8262], ["Al", 0.1206, 0.671, 0.6823], ["N", 0.7865, 0.9146, 0.5636], ["N", 0.181, 0.8183, 0.8984], ["N", 0.4964, 0.2057, 0.6285], ["N", 0.9126, 0.8291, 0.7965], ["N", 0.4474, 0.9095, 0.5818], ["N", 0.9481, 0.1558, 0.9706], ["N", 0.882, 0.9687, 0.4625], ["N", 0.1396, 0.4259, 0.5447], ["O", 0.3084, 0.9791, 0.9755], ["Al", 0.2842, 0.0231, 0.572], ["Al", 0.2148, 0.4043, 0.8502], ["Al", 0.5741, 0.5858, 0.7611], ["Al", 0.7151, 0.4002, 0.9301], ["N", 0.7432, 0.7411, 0.9683], ["Al", 0.9734, 0.1245, 0.8317], ["Al", 0.7191, 0.4382, 0.8404], ["N", 0.6069, 0.6784, 0.5495], ["N", 0.1612, 0.7194, 0.8002], ["Al", 0.112, 0.2508, 0.5212], ["N", 0.9683, 0.2266, 0.6707], ["N", 0.0619, 0.5246, 0.6478], ["N", 0.4777, 0.6815, 0.6471]]}, "structure_after_r2scan": {"lattice_angstrom": [[8.708, 4.354, 0.0], [-4.354, 8.708, 0.0], [0.0, 0.0, 30.209]], "sites_fractional": [["Si", 0.0188, 0.0053, 0.4305], ["Si", 0.3111, 0.1045, 0.4322], ["Si", 0.1961, 0.3969, 0.4338], ["Si", 0.4877, 0.4938, 0.4327], ["Si", 0.3589, 0.7911, 0.4384], ["Si", 0.7346, 0.9091, 0.4332], ["Si", 0.6051, 0.1983, 0.4299], ["Si", 0.9063, 0.2954, 0.4317], ["Si", 0.7992, 0.5929, 0.4337], ["Si", 0.0737, 0.6885, 0.4333], ["C", 0.2535, 0.2512, 0.3964], ["C", 0.3509, 0.9455, 0.3993], ["C", 0.444, 0.6525, 0.4008], ["C", 0.5503, 0.3513, 0.3961], ["C", 0.6568, 0.0461, 0.3964], ["C", 0.7502, 0.7479, 0.3992], ["C", 0.848, 0.4469, 0.3969], ["C", 0.9567, 0.1506, 0.3947], ["C", 0.0482, 0.847, 0.396], ["C", 0.1428, 0.5451, 0.3968], ["Si", 0.1039, 0.2018, 0.3599], ["Si", 0.1998, 0.8978, 0.3609], ["Si", 0.2948, 0.5991, 0.3616], ["Si", 0.4004, 0.3003, 0.3602], ["Si", 0.502, 0.996, 0.3618], ["Si", 0.5968, 0.7017, 0.3625], ["Si", 0.6997, 0.4, 0.3603], ["Si", 0.8044, 0.1003, 0.3599], ["Si", 0.8999, 0.7998, 0.3603], ["Si", 0.9977, 0.4979, 0.3603], ["C", 0.15, 0.05, 0.3243], ["C", 0.45, 0.15, 0.3243], ["C", 0.35, 0.45, 0.3243], ["C", 0.65, 0.55, 0.3243], ["C", 0.55, 0.85, 0.3243], ["C", 0.85, 0.95, 0.3243], ["C", 0.75, 0.25, 0.3243], ["C", 0.05, 0.35, 0.3243], ["C", 0.95, 0.65, 0.3243], ["C", 0.25, 0.75, 0.3243], ["Si", 0.0, 0.0, 0.2883], ["Si", 0.3, 0.1, 0.2883], ["Si", 0.2, 0.4, 0.2883], ["Si", 0.5, 0.5, 0.2883], ["Si", 0.4, 0.8, 0.2883], ["Si", 0.7, 0.9, 0.2883], ["Si", 0.6, 0.2, 0.2883], ["Si", 0.9, 0.3, 0.2883], ["Si", 0.8, 0.6, 0.2883], ["Si", 0.1, 0.7, 0.2883], ["C", 0.25, 0.25, 0.2522], ["C", 0.35, 0.95, 0.2522], ["C", 0.45, 0.65, 0.2522], ["C", 0.55, 0.35, 0.2522], ["C", 0.65, 0.05, 0.2522], ["C", 0.75, 0.75, 0.2522], ["C", 0.85, 0.45, 0.2522], ["C", 0.95, 0.15, 0.2522], ["C", 0.05, 0.85, 0.2522], ["C", 0.15, 0.55, 0.2522], ["Si", 0.1, 0.2, 0.2162], ["Si", 0.2, 0.9, 0.2162], ["Si", 0.3, 0.6, 0.2162], ["Si", 0.4, 0.3, 0.2162], ["Si", 0.5, 1.0, 0.2162], ["Si", 0.6, 0.7, 0.2162], ["Si", 0.7, 0.4, 0.2162], ["Si", 0.8, 0.1, 0.2162], ["Si", 0.9, 0.8, 0.2162], ["Si", 1.0, 0.5, 0.2162], ["C", 0.15, 0.05, 0.1802], ["C", 0.45, 0.15, 0.1802], ["C", 0.35, 0.45, 0.1802], ["C", 0.65, 0.55, 0.1802], ["C", 0.55, 0.85, 0.1802], ["C", 0.85, 0.95, 0.1802], ["C", 0.75, 0.25, 0.1802], ["C", 0.05, 0.35, 0.1802], ["C", 0.95, 0.65, 0.1802], ["C", 0.25, 0.75, 0.1802], ["Si", 0.0, 0.0, 0.1441], ["Si", 0.3, 0.1, 0.1441], ["Si", 0.2, 0.4, 0.1441], ["Si", 0.5, 0.5, 0.1441], ["Si", 0.4, 0.8, 0.1441], ["Si", 0.7, 0.9, 0.1441], ["Si", 0.6, 0.2, 0.1441], ["Si", 0.9, 0.3, 0.1441], ["Si", 0.8, 0.6, 0.1441], ["Si", 0.1, 0.7, 0.1441], ["C", 0.25, 0.25, 0.1081], ["C", 0.35, 0.95, 0.1081], ["C", 0.45, 0.65, 0.1081], ["C", 0.55, 0.35, 0.1081], ["C", 0.65, 0.05, 0.1081], ["C", 0.75, 0.75, 0.1081], ["C", 0.85, 0.45, 0.1081], ["C", 0.95, 0.15, 0.1081], ["C", 0.05, 0.85, 0.1081], ["C", 0.15, 0.55, 0.1081], ["Si", 0.0973, 0.2064, 0.0729], ["Si", 0.2, 0.905, 0.0717], ["Si", 0.3025, 0.6027, 0.0704], ["Si", 0.401, 0.3006, 0.072], ["Si", 0.5003, 0.0003, 0.0721], ["Si", 0.5969, 0.6984, 0.0704], ["Si", 0.6992, 0.3981, 0.0716], ["Si", 0.7998, 0.0988, 0.0725], ["Si", 0.8998, 0.8003, 0.0724], ["Si", 0.0001, 0.5025, 0.0717], ["C", 0.1441, 0.0595, 0.0379], ["C", 0.4521, 0.1482, 0.0347], ["C", 0.3515, 0.4486, 0.035], ["C", 0.6455, 0.5455, 0.0338], ["C", 0.55, 0.8543, 0.0331], ["C", 0.8493, 0.9498, 0.0371], ["C", 0.7515, 0.2465, 0.0359], ["C", 0.0528, 0.3556, 0.0352], ["C", 0.9486, 0.6518, 0.0363], ["C", 0.2542, 0.7582, 0.0328], ["Si", 0.9964, 0.0071, 0.0011], ["Si", 0.2858, 0.1233, 0.003], ["Si", 0.1998, 0.4119, 0.9971], ["Si", 0.5016, 0.4737, 0.9975], ["Si", 0.396, 0.8352, 0.9964], ["Si", 0.7118, 0.8893, 0.9989], ["Si", 0.6109, 0.1831, 0.999], ["Si", 0.9038, 0.3031, 0.0005], ["Si", 0.8007, 0.5983, 0.9998], ["Si", 0.0941, 0.7102, 0.9997], ["O", 0.4395, 0.08, 0.9115], ["Al", 0.1792, 0.5178, 0.5954], ["N", 0.8883, 0.4812, 0.8198], ["N", 0.4398, 0.9704, 0.6999], ["N", 0.9797, 0.1568, 0.5522], ["N", 0.924, 0.0115, 0.8789], ["N", 0.2118, 0.0952, 0.6226], ["Al", 0.7327, 0.7018, 0.907], ["Al", 0.0158, 0.1284, 0.6129], ["N", 0.0342, 0.8596, 0.972], ["Al", 0.5748, 0.9561, 0.9196], ["Al", 0.3118, 0.1081, 0.7287], ["Al", 0.0795, 0.84, 0.7639], ["N", 0.8123, 0.4297, 0.5363], ["N", 0.9549, 0.6617, 0.5698], ["Al", 0.5419, 0.8474, 0.7418], ["Al", 0.9661, 0.3912, 0.8711], ["Al", 0.3906, 0.5297, 0.6753], ["N", 0.6511, 0.8548, 0.8748], ["N", 0.901, 0.7287, 0.8821], ["Al", 0.7391, 0.0718, 0.7539], ["O", 0.6656, 0.9746, 0.6433], ["Al", 0.2943, 0.6094, 0.7717], ["O", 0.1627, 0.0561, 0.4577], ["N", 0.9854, 0.945, 0.6303], ["Al", 0.6597, 0.0452, 0.5895], ["Al", 0.7913, 0.2796, 0.6647], ["Al", 0.5618, 0.3179, 0.7393], ["N", 0.5994, 0.4086, 0.7952], ["N", 0.8982, 0.163, 0.7776], ["Al", 0.6021, 0.3412, 0.6036], ["N", 0.0813, 0.2708, 0.8371], ["N", 0.8412, 0.9611, 0.7147], ["Al", 0.7683, 0.7294, 0.5774], ["O", 0.3769, 0.9136, 0.8512], ["Al", 0.787, 0.0039, 0.5115], ["Al", 0.0073, 0.8564, 0.9113], ["N", 0.1451, 0.0027, 0.7288], ["Al", 0.144, 0.961, 0.6635], ["N", 0.6556, 0.532, 0.89], ["O", 0.4475, 0.5532, 0.9539], ["O", 0.1588, 0.893, 0.5508], ["Al", 0.1943, 0.6259, 0.914], ["Al", 0.8914, 0.5613, 0.6245], ["O", 0.2628, 0.5925, 0.7133], ["Al", 0.3217, 0.9315, 0.9121], ["Al", 0.9909, 0.6469, 0.8329], ["N", 0.5626, 0.3192, 0.9636], ["Al", 0.4047, 0.2528, 0.9266], ["O", 0.7593, 0.21, 0.6077], ["Al", 0.4826, 0.2077, 0.5192], ["O", 0.4109, 0.8255, 0.4918], ["O", 0.0458, 0.409, 0.7393], ["Al", 0.2514, 0.7658, 0.5208], ["N", 0.3453, 0.4488, 0.4651], ["O", 0.4551, 0.8252, 0.9428], ["N", 0.6565, 0.1323, 0.5341], ["N", 0.0997, 0.5198, 0.8761], ["Al", 0.9906, 0.8579, 0.5751], ["Al", 0.2737, 0.7675, 0.8451], ["O", 0.302, 0.1609, 0.5357], ["O", 0.2987, 0.448, 0.7991], ["Al", 0.4607, 0.6877, 0.5866], ["N", 0.9377, 0.6289, 0.4669], ["O", 0.3491, 0.6311, 0.8758], ["N", 0.3934, 0.3504, 0.8744], ["N", 0.3023, 0.6301, 0.5605], ["Al", 0.3241, 0.2416, 0.6383], ["N", 0.0529, 0.3321, 0.4644], ["N", 0.2603, 0.2629, 0.9679], ["N", 0.2083, 0.7365, 0.4634], ["Al", 0.9732, 0.3453, 0.7856], ["Al", 0.3294, 0.4672, 0.5267], ["N", 0.8441, 0.4479, 0.9711], ["Al", 0.8368, 0.7918, 0.7421], ["N", 0.5249, 0.4774, 0.7118], ["Al", 0.6467, 0.5024, 0.5233], ["O", 0.0084, 0.7384, 0.7187], ["Al", 0.4351, 0.3325, 0.8127], ["N", 0.6751, 0.2003, 0.7102], ["Al", 0.8255, 0.8715, 0.8475], ["Al", 0.0938, 0.3589, 0.6876], ["O", 0.4203, 0.2123, 0.7662], ["Al", 0.9711, 0.5265, 0.5228], ["Al", 0.9752, 0.0972, 0.722], ["O", 0.2596, 0.2568, 0.6945], ["Al", 0.816, 0.2507, 0.5498], ["Al", 0.8239, 0.8928, 0.6571], ["N", 0.6778, 0.7055, 0.7279], ["N", 0.5059, 0.3873, 0.5458], ["Al", 0.4103, 0.8507, 0.65], ["O", 0.315, 0.4282, 0.6305], ["N", 0.4608, 0.1542, 0.4606], ["N", 0.1547, 0.5673, 0.9703], ["N", 0.8046, 0.2905, 0.8882], ["Al", 0.5552, 0.8433, 0.5263], ["O", 0.6528, 0.8942, 0.4807], ["O", 0.6403, 0.5408, 0.4619], ["Al", 0.5665, 0.0922, 0.6736], ["N", 0.7864, 0.7143, 0.6398], ["Al", 0.6547, 0.6103, 0.6718], ["O", 0.2274, 0.8016, 0.6568], ["N", 0.6201, 0.9627, 0.7833], ["N", 0.6751, 0.0394, 0.964], ["O", 0.754, 0.2478, 0.4549], ["Al", 0.4701, 0.5222, 0.8965], ["Al", 0.8482, 0.13, 0.9201], ["N", 0.7311, 0.4484, 0.6419], ["N", 0.457, 0.7176, 0.7841], ["Al", 0.5335, 0.8667, 0.8258], ["Al", 0.1247, 0.6635, 0.6827], ["N", 0.7931, 0.909, 0.5632], ["N", 0.1824, 0.8149, 0.8978], ["N", 0.5015, 0.2001, 0.6283], ["N", 0.9146, 0.8201, 0.7968], ["N", 0.4464, 0.8985, 0.5822], ["N", 0.9486, 0.1551, 0.9703], ["N", 0.8809, 0.9668, 0.4613], ["N", 0.1434, 0.4214, 0.544], ["O", 0.309, 0.9773, 0.9751], ["Al", 0.2862, 0.0153, 0.5721], ["Al", 0.2171, 0.4001, 0.8504], ["Al", 0.5783, 0.5795, 0.7611], ["Al", 0.7157, 0.3979, 0.9301], ["N", 0.7442, 0.7401, 0.9682], ["Al", 0.9749, 0.1212, 0.8323], ["Al", 0.7214, 0.4308, 0.8408], ["N", 0.6104, 0.6732, 0.5493], ["N", 0.1638, 0.7128, 0.8002], ["Al", 0.1143, 0.2471, 0.5207], ["N", 0.9728, 0.2191, 0.6705], ["N", 0.066, 0.5179, 0.6476], ["N", 0.4807, 0.6734, 0.6469]]}, "definitions": "The barrier for holes is the channel's valence edge less the insulator's, and that for electrons is the insulator's conduction edge less the channel's. By our own rule, the glass's valence edge passes over one filled level for every 20 anions, which in oxides usually puts it 0.2 to 0.7 eV under the highest, and with nitrogen can put it further. Its conduction edge passes over up to as many empty levels that are spread over fewer than ten atoms.", "run_times": ["r²SCAN and HSE06 on the channel's crystal in our DFT code (8 atoms): 9 s on 16 vCPUs (AMD EPYC).", "melt, quench and vibrations of the glass with PET-MAD, 6 runs (135 atoms): 2,981 to 3,969 s each on 4 vCPUs (AMD EPYC).", "r²SCAN relaxation of the glass in our DFT code, 6 runs (135 atoms): 101 to 313 s each on 16 vCPUs (AMD EPYC, Intel Xeon).", "levels of the glass in our DFT code, once with HSE06 and twice with dielectric-dependent PBE0, 6 runs (135 atoms): 125 to 267 s each on 16 vCPUs (AMD EPYC).", "melt and quench of the insulator on the channel with PET-MAD, 10 runs (263 atoms): 1,132 to 1,681 s each on 16 vCPUs (AMD EPYC).", "r²SCAN relaxation of the stack in our DFT code, 10 runs (263 atoms): 69 to 194 s each on 16 vCPUs (AMD EPYC, Intel Xeon)."]}